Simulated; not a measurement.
{"material": "amorphous Ho₀.₇Mg₀.₃O₁.₃₅ on Si₃Ge", "family": "amorphous insulators on silicon, germanium and other cubic channels", "design": {"channel": "Si3Ge", "host": "Ho", "guest": "Mg", "share": 0.3, "nitrogen": 0}, "what": "one cell of amorphous Ho₀.₇Mg₀.₃O₁.₃₅", "formula": "Ho30Mg13O58", "method": "Quenched from the melt with the learned potential PET-MAD, which also gave the vibrations, and relaxed with its cell in r²SCAN (our DFT code). The gap with vibrations is from one snapshot, so its difference from the gap at rest is noisy. A gap is at Γ. It passes over one filled level for every 20 anions, and up to as many empty ones that are spread over fewer than ten atoms. The optical permittivity is from r²SCAN in VASP.", "check_against_measurements": {"summary": "This method failed its check, against internal photoemission from one group on 12 channels and photoemission from seven groups on silicon. Between channels, a change in the insulator's conduction edge over the channel's valence edge was 0.68 eV off (root mean square), where 0.5 was allowed and predicting no change gives 0.70. A change of insulator was 0.69 eV off for electrons, against 0.64, and 0.87 for holes, against 0.92. Without silica, both were about twice as far off as predicting no change. Against internal photoemission, the conduction edges of insulators other than silica lay 0.5 eV too low on silicon, on average, and 0.5 eV too high on germanium. Barriers for holes were 0.7 eV too high on average, and Al₂O₃'s and HfO₂'s on silicon 0.9 to 2.3 eV too high. Nine of the alloy channels weren't compared, SiGe among them. The channel's gap, which the barrier for electrons subtracts, is unchecked, as are the density, the permittivity and the bonds.", "properties": {}}, "known_limit": "Where our DFT code holds a lanthanide's 4f shell in the core, it uses pslibrary's PAW files with an added f projector. That projector was set by agreement with VASP, so a repeat in VASP isn't wholly independent.", "caveats": ["The learned potential treated Ho as Y. DFT has Ho with its 4f shell in the core, so the edges leave out any 4f levels.", "By our own rule, a cell is partly crystallised if its cations' strongest Bragg peak is over half a perfect crystal's. Glassy ones have 0.15 to 0.4 of it, and some lie between.", "The hybrid's gaps of these glasses can miss those of real films by about 2 eV either way. Silica's is 9.9 eV against a measured 8.9 (Afanas'ev and Stesmans, 2000)."], "quench_ps": 14.1, "partly_crystallised": false, "density_g_cm3": 7.237, "optical_permittivity_zz": 3.599, "gap_ev": {"r2scan": 3.883, "hse06": 4.866, "dielectric_dependent_pbe0": 5.848, "dielectric_dependent_pbe0_with_vibrations": 5.756}, "cations": {"Ho": {"anions_around": 6.0, "median_bond_angstrom": 2.271}, "Mg": {"anions_around": 4.462, "median_bond_angstrom": 2.013}}, "largest_force_left_ev_angstrom": 0.049, "structure_from_learned_potential": {"lattice_angstrom": [[11.339, 0.0, 0.0], [0.0, 11.339, 0.0], [0.0, 0.0, 11.339]], "sites_fractional": [["O", 0.7289, 0.9942, 0.6578], ["Ho", 0.3205, 0.3943, 0.6217], ["Ho", 0.549, 0.1149, 0.6738], ["O", 0.3956, 0.5977, 0.2568], ["Ho", 0.0567, 0.0422, 0.4643], ["O", 0.8139, 0.7382, 0.6285], ["O", 0.424, 0.2375, 0.5667], ["Ho", 0.4851, 0.4595, 0.1428], ["O", 0.1724, 0.3955, 0.9953], ["O", 0.6497, 0.4383, 0.0024], ["Ho", 0.5737, 0.2873, 0.9074], ["O", 0.5676, 0.7992, 0.2352], ["O", 0.4308, 0.1357, 0.8451], ["O", 0.0336, 0.1872, 0.9098], ["Mg", 0.2361, 0.3148, 0.3306], ["Ho", 0.6359, 0.8117, 0.6744], ["O", 0.2126, 0.2816, 0.7547], ["O", 0.2558, 0.8257, 0.2202], ["Ho", 0.9127, 0.7248, 0.4628], ["O", 0.2001, 0.155, 0.3843], ["O", 0.4559, 0.0356, 0.1875], ["Ho", 0.9015, 0.8995, 0.7019], ["O", 0.1018, 0.3685, 0.2412], ["Mg", 0.1276, 0.4156, 0.8274], ["O", 0.7189, 0.3616, 0.5203], ["O", 0.0935, 0.6203, 0.2469], ["O", 0.6357, 0.2944, 0.2248], ["O", 0.4365, 0.2951, 0.0421], ["O", 0.0692, 0.9734, 0.2476], ["O", 0.8504, 0.3242, 0.0516], ["Ho", 0.548, 0.6453, 0.3841], ["Mg", 0.0805, 0.7972, 0.2148], ["Ho", 0.5521, 0.3068, 0.418], ["O", 0.6895, 0.0443, 0.2386], ["O", 0.6122, 0.1244, 0.4802], ["O", 0.2258, 0.4371, 0.4555], ["O", 0.4765, 0.8562, 0.9815], ["Ho", 0.3971, 0.7456, 0.1231], ["O", 0.2374, 0.6687, 0.9785], ["Ho", 0.869, 0.9771, 0.2486], ["Mg", 0.8322, 0.4605, 0.9445], ["O", 0.6289, 0.544, 0.2309], ["O", 0.9898, 0.503, 0.8769], ["O", 0.9066, 0.1057, 0.1041], ["Ho", 0.0589, 0.0019, 0.0283], ["Ho", 0.2838, 0.2372, 0.9504], ["O", 0.2339, 0.7188, 0.5124], ["Mg", 0.7423, 0.424, 0.1643], ["Ho", 0.9129, 0.5906, 0.7155], ["Ho", 0.611, 0.4688, 0.6675], ["O", 0.9514, 0.5408, 0.5156], ["Ho", 0.0895, 0.5758, 0.0479], ["Mg", 0.4898, 0.2025, 0.1787], ["O", 0.6702, 0.1324, 0.9986], ["Ho", 0.3757, 0.9444, 0.8515], ["O", 0.0385, 0.7973, 0.0338], ["O", 0.7363, 0.6524, 0.4128], ["Ho", 0.5552, 0.9632, 0.3599], ["Mg", 0.1466, 0.7922, 0.8838], ["O", 0.1853, 0.9719, 0.8812], ["O", 0.9188, 0.968, 0.886], ["O", 0.9984, 0.8774, 0.5332], ["O", 0.4051, 0.3111, 0.2872], ["Ho", 0.6144, 0.955, 0.0784], ["Ho", 0.2675, 0.0197, 0.2475], ["O", 0.8224, 0.6208, 0.0297], ["O", 0.6928, 0.2284, 0.757], ["Ho", 0.3462, 0.8634, 0.5654], ["O", 0.4966, 0.4875, 0.5084], ["Ho", 0.7672, 0.6868, 0.2082], ["Ho", 0.2433, 0.604, 0.3663], ["Mg", 0.3166, 0.1234, 0.502], ["Ho", 0.1214, 0.1117, 0.7495], ["Ho", 0.0346, 0.2722, 0.0975], ["Ho", 0.8396, 0.1431, 0.8966], ["O", 0.2225, 0.5307, 0.731], ["O", 0.0333, 0.7392, 0.7577], ["O", 0.1976, 0.1353, 0.0918], ["Mg", 0.8668, 0.8023, 0.969], ["Ho", 0.3705, 0.6073, 0.839], ["O", 0.8595, 0.4881, 0.2728], ["O", 0.2218, 0.025, 0.6067], ["Ho", 0.6501, 0.633, 0.9201], ["O", 0.8875, 0.1016, 0.4029], ["O", 0.4641, 0.4126, 0.7753], ["O", 0.5463, 0.6471, 0.7477], ["O", 0.4805, 0.9382, 0.6936], ["Ho", 0.7924, 0.163, 0.5542], ["Mg", 0.1734, 0.6851, 0.6668], ["O", 0.7767, 0.8591, 0.1034], ["O", 0.5271, 0.8054, 0.4962], ["O", 0.3743, 0.987, 0.4174], ["Mg", 0.7501, 0.1869, 0.1474], ["O", 0.9129, 0.7904, 0.2867], ["O", 0.7391, 0.7906, 0.8472], ["Mg", 0.0159, 0.4801, 0.3311], ["Mg", 0.7976, 0.4878, 0.4319], ["O", 0.9627, 0.1029, 0.6461], ["O", 0.2932, 0.7786, 0.7591], ["O", 0.7549, 0.5132, 0.792], ["O", 0.4717, 0.6016, 0.0056]]}, "structure_after_r2scan": {"lattice_angstrom": [[11.306, 0.095, -0.18], [0.095, 11.167, 0.434], [-0.18, 0.434, 11.273]], "sites_fractional": [["O", 0.7386, 0.0347, 0.6886], ["Ho", 0.3119, 0.4116, 0.6137], ["Ho", 0.5475, 0.1287, 0.6729], ["O", 0.4101, 0.5915, 0.2544], ["Ho", 0.0646, 0.0238, 0.4565], ["O", 0.8062, 0.7887, 0.6008], ["O", 0.4173, 0.2465, 0.5618], ["Ho", 0.5044, 0.4541, 0.144], ["O", 0.1862, 0.3904, 0.9713], ["O", 0.642, 0.4351, 0.0015], ["Ho", 0.5621, 0.2931, 0.9094], ["O", 0.5746, 0.7972, 0.2348], ["O", 0.4325, 0.1369, 0.8412], ["O", 0.0042, 0.1964, 0.8819], ["Mg", 0.2395, 0.316, 0.3066], ["Ho", 0.6353, 0.8175, 0.6736], ["O", 0.2072, 0.2911, 0.741], ["O", 0.2594, 0.8094, 0.2283], ["Ho", 0.9127, 0.7228, 0.4713], ["O", 0.1939, 0.1537, 0.3675], ["O", 0.4498, 0.0316, 0.1864], ["Ho", 0.9138, 0.9072, 0.6955], ["O", 0.1164, 0.3858, 0.1933], ["Mg", 0.1153, 0.4235, 0.8121], ["O", 0.7124, 0.3511, 0.5296], ["O", 0.0944, 0.6147, 0.2491], ["O", 0.6372, 0.2893, 0.2351], ["O", 0.4342, 0.2905, 0.0464], ["O", 0.0703, 0.9611, 0.2619], ["O", 0.8551, 0.3406, 0.102], ["Ho", 0.558, 0.6414, 0.3879], ["Mg", 0.0761, 0.7899, 0.212], ["Ho", 0.5456, 0.3157, 0.4221], ["O", 0.6861, 0.0449, 0.2319], ["O", 0.6056, 0.1206, 0.4762], ["O", 0.2088, 0.4371, 0.4304], ["O", 0.4727, 0.8646, 0.9769], ["Ho", 0.3944, 0.7411, 0.1134], ["O", 0.2438, 0.6682, 0.9864], ["Ho", 0.8679, 0.9712, 0.2372], ["Mg", 0.8204, 0.4609, 0.9747], ["O", 0.6459, 0.5336, 0.2445], ["O", 0.9823, 0.4974, 0.9038], ["O", 0.9118, 0.1082, 0.0989], ["Ho", 0.0484, 0.0065, 0.0116], ["Ho", 0.2883, 0.2329, 0.9444], ["O", 0.2609, 0.7039, 0.5166], ["Mg", 0.7693, 0.4063, 0.2338], ["Ho", 0.8922, 0.618, 0.7564], ["Ho", 0.6119, 0.4529, 0.6727], ["O", 0.9412, 0.5579, 0.5865], ["Ho", 0.1093, 0.5494, 0.0572], ["Mg", 0.4931, 0.198, 0.1907], ["O", 0.6759, 0.1377, 0.9861], ["Ho", 0.3698, 0.9495, 0.8353], ["O", 0.0391, 0.8089, 0.0367], ["O", 0.7468, 0.633, 0.4209], ["Ho", 0.554, 0.9622, 0.3581], ["Mg", 0.1479, 0.796, 0.8916], ["O", 0.1831, 0.9849, 0.8753], ["O", 0.9106, 0.9659, 0.8772], ["O", 0.0416, 0.8464, 0.5476], ["O", 0.4074, 0.3094, 0.2854], ["Ho", 0.6039, 0.9649, 0.0762], ["Ho", 0.261, 0.0129, 0.2439], ["O", 0.8096, 0.6259, 0.0401], ["O", 0.6649, 0.26, 0.7537], ["Ho", 0.3549, 0.8568, 0.5666], ["O", 0.4909, 0.489, 0.51], ["Ho", 0.7549, 0.6978, 0.2055], ["Ho", 0.2562, 0.6213, 0.3554], ["Mg", 0.3159, 0.1279, 0.4927], ["Ho", 0.12, 0.1246, 0.7339], ["Ho", 0.0299, 0.2724, 0.069], ["Ho", 0.8152, 0.1334, 0.8527], ["O", 0.2132, 0.5428, 0.7235], ["O", 0.0275, 0.7522, 0.7772], ["O", 0.1879, 0.1317, 0.0808], ["Mg", 0.8672, 0.8018, 0.968], ["Ho", 0.3621, 0.608, 0.8334], ["O", 0.8936, 0.4103, 0.3532], ["O", 0.2279, 0.0289, 0.6081], ["Ho", 0.6419, 0.6279, 0.9183], ["O", 0.8796, 0.0538, 0.4051], ["O", 0.4515, 0.4221, 0.7728], ["O", 0.5368, 0.6626, 0.7483], ["O", 0.4862, 0.9452, 0.6875], ["Ho", 0.792, 0.1568, 0.5271], ["Mg", 0.1509, 0.7088, 0.6538], ["O", 0.7685, 0.8673, 0.089], ["O", 0.5359, 0.8036, 0.4953], ["O", 0.3721, 0.9872, 0.4143], ["Mg", 0.7529, 0.1953, 0.1348], ["O", 0.9075, 0.7804, 0.2847], ["O", 0.7647, 0.765, 0.8265], ["Mg", 0.0499, 0.4568, 0.33], ["Mg", 0.8246, 0.4759, 0.4831], ["O", 0.969, 0.0976, 0.6212], ["O", 0.2855, 0.7874, 0.7564], ["O", 0.7421, 0.5097, 0.8024], ["O", 0.4723, 0.6032, 0.0054]]}, "run_times": ["r²SCAN and HSE06 on the channel's crystal in our DFT code (8 atoms): 120 s on 16 vCPUs (Intel Xeon).", "melt, quench and vibrations of the glass with PET-MAD, 6 runs (101 atoms): 1,040 to 2,885 s each on 4 vCPUs (AMD EPYC, Intel Xeon).", "r²SCAN relaxation of the glass in our DFT code, 6 runs (101 atoms): 132 to 506 s each on 16 vCPUs (AMD EPYC, Intel Xeon).", "levels of the glass in our DFT code, once with HSE06 and twice with dielectric-dependent PBE0, 6 runs (101 atoms): 210 to 585 s each on 16 vCPUs (AMD EPYC, Intel Xeon).", "melt and quench of the insulator on the channel with PET-MAD, 10 runs (224 atoms): 573 to 1,198 s each on 16 vCPUs (AMD EPYC, Intel Xeon).", "r²SCAN relaxation of the stack in our DFT code, 10 runs (224 atoms): 198 to 534 s each on 16 vCPUs (AMD EPYC, Intel Xeon)."]}